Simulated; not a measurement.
{"formula": "Pb2(SO4)F2", "space_group": "C2/c", "property": "point defect", "of": {"defect": "N on O's site", "site": ["O", "8f", 0.0899, 0.3609, 0.2874]}, "method": {"name": "HSE06 supercell at one k-point, with the atoms held where r²SCAN left them after a search in PBEsol, and corrected for its size", "program": "VASP 6.6.1, with our DFT code for the band gap and the permittivities, and pydefect 0.10.1 for the correction"}, "notes": ["Charges from +1 to −1 were calculated, in a supercell of 54 atoms whose images lie 9.6 Å apart. There, at one mean-value k-point, away from Γ, VASP relaxed twelve defect structures with PBEsol, and then, with r²SCAN, the best at each charge that the defect held. A relaxation stops, often at its first step in the second functional, once it is predicted to gain under 4 meV more in the first or 8 meV in the second, and that gain is counted. One that runs out of steps may have up to 50 meV left. The size correction (after Kumagai and Oba) uses a static permittivity of 20 to 40 by axis. Of two sites it is on the one that is lowest at a charge of −1, by 0.04 eV in PBEsol. Its other charges were started only there, and on another site its levels may differ.", "Each charge's spin was chosen at a k-point that splits degenerate levels, and in PBEsol unless another came close there, so a higher one may be the true one. Only the nearest neighbours are listed, so longer bonds may be left out.", "In such a compound of Pb, HSE06's gap may be too wide as well as too narrow, and the levels' depths err with it.", "The remaining notes are on the crystal's structure and ground state.", "The gap in r²SCAN is typically 20 to 30% too narrow, by our tests.", "With spin–orbit coupling a gap in r²SCAN is usually too narrow, so it needn't be nearer the real one than the gap without."], "values": {"host_band_gap_eV": 5.05, "stable_charges": [1, 0, -1], "transition_levels": [{"charges": "+1/0", "above_valence_band_eV": 0.67, "below_conduction_band_eV": 4.39}, {"charges": "0/-1", "above_valence_band_eV": 1.33, "below_conduction_band_eV": 3.72}]}, "structure": {"cell": {"a": 14.317, "b": 4.434, "c": 8.643, "beta": 107.91}, "sites": [["Pb", "8f", 0.155, -0.0118, 0.0765], ["S", "4e", 0, 0.5463, 0.25], ["O", "8f", -0.0054, 0.2562, 0.6077], ["O", "8f", 0.0899, 0.3609, 0.2874], ["F", "8f", 0.2471, 0.4677, 0.1209]], "relaxed_in": "r²SCAN", "starting_structure": "a measured one from the Crystallography Open Database"}, "ground_state": {"method": "r²SCAN", "program": "our DFT code", "energy_above_hull_meV_per_atom": 0, "magnetic_order": "none"}, "notes_on_the_results": {"notes": ["VASP then ran HSE06 on three of the defect's structures and on the perfect cell, with the atoms held. Those are the states that were stable in r²SCAN or might become so, and the hybrid hasn't tested any other charge. The valence-band top is the perfect cell's highest level, moved by r²SCAN's step from its k-point to the true top, and the gap of 5.1 eV is HSE06's by our DFT code. These values leave out spin–orbit coupling, which narrows the ground state's gap by 0.52 eV.", "As the Fermi level rises through the gap, the defect's charge goes from +1 to 0, then −1. (+1/0) lies 0.67 eV above the valence-band top and 4.39 eV below the conduction-band bottom. (0/−1) lies 1.33 eV above the valence-band top and 3.72 eV below the conduction-band bottom.", "Counting from the valence-band top, the study from r²SCAN's energies, in the same gap, has (+1/0) at 0.66 eV; (0/−1) at 1.32 eV.", "At a charge of −1, it has 1 S at 1.52 Å, where O had 1 S at 1.48 Å. At a charge of 0, with one unpaired electron and 74% of the atoms' spin on one N, it has 1 S at 1.57 Å, where O had 1 S at 1.48 Å. At a charge of +1, with two unpaired electrons and 74% of the atoms' spin on one N, it has 1 S at 1.64 Å, where O had 1 S at 1.48 Å."], "on_the_method": {"known_error": "Only two deep acceptors' levels were checked, which were 0.06 and 0.13 eV deeper than measured."}}, "run_times": {"this_property": ["Our DFT code, r²SCAN single point (18 atoms, 36 k-points): 10 s on 4 vCPUs (AMD EPYC).", "Our DFT code, r²SCAN single point (18 atoms, 144 k-points): 8 s on 16 vCPUs (AMD EPYC).", "Our DFT code, HSE06 single point with band energies (18 atoms, 30 k-points, bands at 3 k-points): 94 s on 16 vCPUs (AMD EPYC).", "Our DFT code, r²SCAN single point with band energies (18 atoms, 80 k-points, bands at 4 k-points): 16 s on 4 vCPUs (AMD EPYC).", "Our DFT code, r²SCAN DFPT Γ-point phonons, permittivity and Born charges with their ground state (18 atoms, 36 k-points, further k-points of its own for the field's response): 27 s on 16 vCPUs (AMD EPYC).", "pydefect, finite-size charge corrections, 13 runs: 1 to 3 s each on 4 vCPUs (AMD EPYC), summing to 28 s.", "Its runs, timed or not, include those on the perfect crystal, and the semilocal search for the defect's structures."]}}